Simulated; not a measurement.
{"step": "Rh(cyclo[C(CHCH3)CHCHCHCH])(chd)* → Rh(chd)* + cyclo[C(CHCH3)CHCHCHCH]*", "abbreviations": {"chd": "1,3-cyclohexadiene, C6H8"}, "face": "Rh(100)", "about": "Part of a network of reactions for the thermal atomic layer deposition of Rh on itself. The slab was cut from the crystal at rev-vdW-DF2's lattice (a = 3.811 Å), and is 7.6 Å thick, with its lowest 60% of atoms held. In rev-vdW-DF2 its surface energy is 14% above that of the lowest face that was tried, (111). In rev-vdW-DF2's tests of this slab with Cl, CO and an adatom, a finer k-mesh than the energies' moved an energy of adsorption by up to 0.01 eV (0.6%), a wider cell (where the site was the same) by 0.007 eV (0.4%), and more held layers by 0.02 eV (1.1%), where the percentages are of those energies' mean size.", "method": "Plane-wave PAW DFT in our DFT code. rev-vdW-DF2 made the structures and vibrations, from starts that learned potentials proposed, and r²SCAN+rVV10, optB88-vdW and RPBE are single points on those structures. optB88-vdW is close kin to rev-vdW-DF2, so their agreement shows little, and RPBE has no dispersion, so it binds large fragments too weakly. A star marks what is adsorbed. Each fragment is alone in its cell on a clean face, where a film that grows is crowded and rough. Energies are electronic, with no zero-point energy unless they say so. The slab is Rh125, with its lowest 75 atoms held, in a cell of 1.82 nm² by 25 Å, with a dipole correction. Its k-mesh is 2×2 shifted for structures and 3×3 shifted for energies, which are extrapolated from a Gaussian smearing of 0.2 eV. Each energy had a search for lower electronic states. rev-vdW-DF2's also tested for a magnet, and the other methods have spin only where it found one. Wavenumbers are with the slab held still, so by the reduced mass the stretch of a bond to one of its atoms is too low, by up to about half where that atom is much the lighter. Reactants and products are each at their lowest found, and apart, from runs that aren't among those timed here. Atoms count as bonded within 1.22 times the sum of their covalent radii plus 0.1 Å, and hollows of different stacking aren't told apart.", "search": "The learned potential PET-MAD began 32 scans, and refined the lowest, which it also tried at 24 other places. Another learned potential climbed from 32 copies of the lowest tops. A second search began from a low pose of Rh(cyclo[C(CHCH3)CHCHCHCH])(chd)* that DFT had relaxed. DFT tried 3 of the lowest paths, and a lower one may exist. Moves between sites and conformers are taken to be faster than the step. One calculator jumped between all these structures, which is the likely cause of any warning on its trajectory's energy.", "known_errors": ["Against 15 barriers of small molecules on Ru, Rh, Ir and NiAl, derived from measurements (three are those of functionals that match molecular beams, one of them RPBE), the mean absolute error was 0.41 eV (46% of the mean size) in rev-vdW-DF2, 0.50 (55%) in r²SCAN+rVV10, 0.35 (39%) in optB88-vdW and 0.16 (18%) in RPBE. On average rev-vdW-DF2 put the 7 from the gas 0.56 eV (77%) too low, the 5 splittings on the surface 0.29 eV (31%) too low and the 3 recombinations 0.28 eV (22%) too high. In rev-vdW-DF2, 29 differences between them of over 0.2 eV (0.87 on average) were 58% off, and 86% had the right sign. So rev-vdW-DF2 missed our pass mark (0.2 eV and 25%, with differences under 50% off and 85% right in sign). RPBE met it. Trends between faces are barely tested. No measured case had a halogen, a precursor or a large ligand, or was on Mo or a silicide.", "In all 26 whole reactions that were checked against tabulated enthalpies (of metal halides, carbonyls and RuO₄), all four methods put the way from the gaseous precursor to the film too far uphill, by a mean 1.6 to 1.9 eV a molecule (47% to 57% of the mean size). Their spread doesn't show this error, and how it's shared among the steps is unknown.", "A random 162 steps were searched again on PET-MAD alone, about three times as hard and from another seed. In rev-vdW-DF2 its top was over 0.1 eV lower (about 14% of a typical barrier) in 24, and that much higher in 11. Only 10 of the lower ones were converged saddles that lead to the products, and those were at most 0.5 eV lower.", "As a test of the program alone, VASP made r²SCAN+rVV10 single points on the same structures for 1099 steps of smaller fragments without spin. Its barriers differed from our DFT code's by a mean 0.004 eV (0.6% of their mean size), and by at most 0.03."], "outcome": "The top is a saddle that was converged on DFT's forces, with a negative curvature along its mode. DFT relaxations from its two sides gave the structures before and after it. Those could stop at 0.05 eV/Å, so either may be a shelf and no true minimum. It's the highest point of a path of several stages, not all of which DFT followed. The reactants are still whole on both sides of this saddle, so it only changes how they're bound. A further search went on from there towards the products, and its top lies 0.15 eV lower in rev-vdW-DF2.", "top_above_the_reactants_eV": {"r²SCAN+rVV10": 0.56, "optB88-vdW": 0.43, "RPBE": 0.41}, "reaction_energy_eV": {"rev-vdW-DF2": -0.14, "r²SCAN+rVV10": -0.11, "optB88-vdW": -0.19, "RPBE": -0.35, "range": "0.24 eV, 122% of their mean size (0.08 eV without RPBE)", "signs": "agree"}, "rates": {"about": "By transition-state theory, at kT/h over the highest in free energy of the top and the two sides, with no tunnelling, diffusion or count of equivalent paths. Where two fragments meet, a constant is per site, and is to be multiplied by both coverages. The adsorbate's atoms vibrate harmonically on a rigid slab, with imaginary modes and those under 50 cm⁻¹ raised to that, which understates the entropy of what is loosely bound.", "°C": [200, 300, 400], "forward": {"rev-vdW-DF2_zero_point_change_to_the_top_eV": -0.02, "rev-vdW-DF2_prefactor_over_the_top_at_300_°C_per_s": "4.2e+12", "log10_rate_constant_per_s": {"rev-vdW-DF2": [7.7, 8.6, 9.2], "r²SCAN+rVV10": [6.9, 7.9, 8.6], "optB88-vdW": [8.2, 9.0, 9.6], "RPBE": [8.4, 9.2, 9.7], "range": [1.5, 1.3, 1.1], "range_without_RPBE": [1.3, 1.1, 1.0]}}, "backward": {"rev-vdW-DF2_zero_point_change_to_the_top_eV": -0.05, "rev-vdW-DF2_prefactor_over_the_top_at_300_°C_per_s": "2.5e+12", "log10_rate_constant_per_s": {"rev-vdW-DF2": [6.3, 7.4, 8.2], "r²SCAN+rVV10": [5.8, 7.0, 7.8], "optB88-vdW": [6.4, 7.4, 8.2], "RPBE": [4.9, 6.2, 7.1], "range": [1.5, 1.2, 1.1], "range_without_RPBE": [0.6, 0.4, 0.4]}}}, "in_rev-vdW-DF2": {"apart": {"Rh(cyclo[C(CHCH3)CHCHCHCH])(chd)*": "Rh to 4 Rh; C to 1 Rh (×9); H to 1 Rh", "Rh(chd)*": "Rh to 4 Rh; C to 1 Rh (×2)", "cyclo[C(CHCH3)CHCHCHCH]*": "C to 1 Rh (×6)"}, "along_the_path": {"before": {"eV_against_the_top_on_the_structures_mesh": -0.1, "parting_Rh1–C6_Å": 2.22, "bonded": "Rh to 4 Rh; C to 1 Rh (×7)"}, "top": {"eV_against_the_top_on_the_structures_mesh": 0.0, "parting_Rh1–C6_Å": 2.36, "bonded": "Rh to 4 Rh; C to 1 Rh (×7)"}, "after": {"eV_against_the_top_on_the_structures_mesh": -0.28, "parting_Rh1–C6_Å": 2.5, "bonded": "Rh to 4 Rh; C to 1 Rh (×8)"}}, "at_the_top": {"bonds_to_the_slab_Å": {"Rh1–Rh(s)": [2.48, 2.54, 2.66, 2.74], "C8–Rh(s)": [2.29], "C9–Rh(s)": [2.1], "C11–Rh(s)": [2.2], "C13–Rh(s)": [2.16], "C15–Rh(s)": [2.17], "C17–Rh(s)": [2.14], "C29–Rh(s)": [2.14]}, "own_bonds_Å": {"Rh1–C6": 2.36, "C2–C6": 1.52, "C6–C8": 1.47, "C8–C9": 1.48, "C9–C11": 1.48, "C11–C13": 1.48, "C8–C15": 1.45, "C13–C15": 1.47, "Rh1–C19": 2.17, "C17–C19": 1.46, "Rh1–C21": 2.17, "C19–C21": 1.42, "C21–C23": 1.52, "C23–C26": 1.53, "C17–C29": 1.48, "C26–C29": 1.52}, "bader_charge_e": -0.32, "bader_charges_e": {"Rh1": 0.17, "C2": 0.02, "C6": -0.13, "C8": -0.06, "C9": -0.1, "C11": -0.1, "C13": -0.09, "C15": -0.1, "C17": -0.09, "C19": -0.09, "C21": -0.1, "C23": 0.03, "C26": 0.05, "C29": -0.1}, "work_function_eV": {"clean": 5.37, "with_it": 4.35}, "d_band_centre_of_the_bonded_atoms_when_clean_eV": -1.69, "largest_move_of_a_slab_atom_Å": 0.18, "wavenumbers_cm-1": "157i 63 79 99 102 119 126 154 157 172 195 200 224 234 246 326 335 368 381 387 409 463 499 514 543 545 575 598 690 727 732 766 769 780 786 818 827 854 867 870 885 892 910 915 941 954 964 1002 1006 1015 1042 1044 1080 1110 1130 1146 1175 1183 1227 1249 1252 1264 1266 1300 1304 1318 1341 1351 1359 1386 1407 1417 1421 1422 2723 2784 2858 2870 2880 2894 2938 2960 2966 2988 2996 3009 3012 3018 3026 3082", "structure_Å": "Rh1 0.00 0.00 1.79; C2 2.17 -1.77 3.21; H3 3.01 -2.00 2.53; H4 2.31 -2.37 4.14; H5 2.26 -0.71 3.49; C6 0.82 -2.07 2.58; H7 -0.02 -1.77 3.23; C8 0.57 -3.44 2.12; C9 -0.77 -4.06 2.01; H10 -1.61 -3.61 2.56; C11 -0.60 -5.53 1.99; H12 -1.28 -6.15 2.59; C13 0.85 -5.81 2.02; H14 1.23 -6.67 2.60; C15 1.55 -4.51 2.09; H16 2.56 -4.43 2.48; C17 -1.95 2.35 2.08; H18 -1.74 3.44 2.06; C19 -1.01 1.57 2.89; H20 -0.17 2.13 3.32; C21 -1.38 0.31 3.43; H22 -0.88 -0.02 4.35; C23 -2.78 -0.22 3.20; H24 -3.07 -0.91 4.00; H25 -2.84 -0.81 2.25; C26 -3.80 0.93 3.10; H27 -3.87 1.42 4.09; H28 -4.80 0.53 2.86; C29 -3.39 2.01 2.10; H30 -4.02 2.92 2.21; Rh(s) -1.29 -1.12 -0.01; Rh(s) -1.30 1.66 0.15; Rh(s) 1.48 -1.14 0.07; Rh(s) 1.44 1.57 0.06; Rh(s) 1.49 -3.80 0.05; Rh(s) -1.26 -3.78 -0.01; Rh(s) -1.24 -6.43 0.08; Rh(s) 1.43 -6.49 0.06; Rh(s) -3.94 1.60 0.08"}}, "notes": ["Whatever has over nine atoms other than H is in a wider cell than the rest. Each energy is taken against its own cell's clean slab."], "doubts": ["Some of these results are doubtful; see the notes after them."], "notes_on_the_results": {"doubts": ["Rh(cyclo[C(CHCH3)CHCHCHCH])(chd)* has a ring that lies on the slab, and holds its Rh by only one carbon, so it's well on the way to splitting."]}, "run_times": ["a search for a fragment's poses with the learned potential PET-MAD (155 atoms): 2,622 s on 16 vCPUs (AMD EPYC).", "a search for a step's saddles with the learned potential PET-MAD, 3 runs (155 atoms): 1,793 to 3,759 s each on 16 vCPUs (AMD EPYC, Intel Xeon).", "rev-vdW-DF2 search for a saddle and its ends in our DFT code, with the learned potential PET-MAD choosing the steps, 4 runs (155 atoms): 1,211 to 3,615 s each on 16 vCPUs (AMD EPYC, Intel Xeon).", "rev-vdW-DF2 relaxation of a slab in our DFT code (125 atoms): 209 s on 16 vCPUs (Intel Xeon).", "a run of our DFT code that needed more memory, 2 runs (125 to 155 atoms): 322 to 912 s each on 16 vCPUs (AMD EPYC, Intel Xeon).", "rev-vdW-DF2 single point on a slab in our DFT code, with a search for lower electronic states, 2 runs (125 to 155 atoms): 470 to 1,073 s each on 32 vCPUs (AMD EPYC, Intel Xeon).", "r²SCAN+rVV10 single point on a slab in our DFT code, with a search for lower electronic states, 2 runs (125 to 155 atoms): 561 to 1,111 s each on 16 vCPUs (Intel Xeon).", "optB88-vdW single point on a slab in our DFT code, with a search for lower electronic states, 2 runs (125 to 155 atoms): 151 to 352 s each on 16 vCPUs (AMD EPYC, Intel Xeon).", "RPBE single point on a slab in our DFT code, with a search for lower electronic states, 2 runs (125 to 155 atoms): 285 to 305 s each on 16 vCPUs (Intel Xeon).", "rev-vdW-DF2 single point on a slab in our DFT code, with a search for lower electronic states (125 atoms): 210 s on 16 vCPUs (Intel Xeon).", "searches for saddles and their ends with a learned potential, and not DFT (155 atoms): 29 s on one shared H100.", "rev-vdW-DF2 force constants of an adsorbate by finite differences in our DFT code, 5 runs (155 atoms): 1,749 to 5,352 s each on 16 vCPUs (AMD EPYC, Intel Xeon)."]}